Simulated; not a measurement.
{"formula": "TlCaPO4", "space_group": "P2_1/m", "property": "effective masses", "method": {"name": "r²SCAN+rVV10 without spin–orbit coupling or phonons, as the bare bands' conductivity masses, averaged over each edge's carriers at 300 K", "program": "The DFT code and BoltzTraP2 26.3.1"}, "notes": ["A carrier's mass is the harmonic mean over directions.", "The distance to the next band is the least at one k-point, among the states within 0.1 eV of the edge.", "Spin–orbit coupling on its heavy atoms can change the masses markedly.", "Coordinates of k are in the reciprocal axes of the conventional cell.", "The remaining notes are on the crystal's structure and ground state.", "The gap in r²SCAN+rVV10 is typically 20 to 30% too narrow, by our tests.", "With spin–orbit coupling a gap in r²SCAN+rVV10 is usually too narrow, so it needn't be nearer the real one than the gap without."], "caution": "Some of these results are doubtful; see the notes after them.", "values": {"electron_mass_mₑ": 0.81, "electron_masses_by_direction_mₑ": {"along b": 0.64, "at 2° from a": 0.78, "at 2° from the normal to the ab plane": 1.2}, "electron_density_of_states_mass_mₑ": 1.4, "effective_density_of_conduction_states_at_300_K_per_cm3": 3.9e+19, "conduction_bottom_at": "zone-boundary point k = (0.5, 0.5, 0)", "distance_to_the_next_conduction_band_eV": 0.0, "hole_mass_mₑ": 3.6, "hole_masses_by_direction_mₑ": {"along b": 2.3, "at 9° from [101]": 3.2, "at 6° from [10−1]": 12}, "hole_density_of_states_mass_mₑ": 9.1, "effective_density_of_valence_states_at_300_K_per_cm3": 6.8e+20, "valence_top_at": "near k = (0.32, 0.39, 0.24)", "distance_to_the_next_valence_band_eV": 0.0}, "structure": {"cell": {"a": 5.709, "b": 5.443, "c": 7.394, "beta": 106.75}, "sites": [["Tl", "2e", 0.2164, 0.25, 0.4167], ["Ca", "2e", 0.2664, 0.25, 0.9361], ["P", "2e", 0.7332, 0.25, 0.8431], ["O", "2e", 0.8882, 0.25, 0.7038], ["O", "2e", 0.9072, 0.25, 0.0469], ["O", "4f", 0.4367, 0.5229, 0.1844]], "relaxed_in": "r²SCAN+rVV10", "starting_structure": "a calculated one from the Alexandria database"}, "ground_state": {"method": "r²SCAN+rVV10", "program": "dft", "energy_above_hull_meV_per_atom": 55, "magnetic_order": "none"}, "notes_on_the_results": {"notes": ["Two bands meet at the conduction bottom, to within 5 meV.", "HSE06 puts the valence top at zone-boundary point k = (0, 0.5, 0.5), so the holes' masses may differ from these."], "on_the_method": {"known_error": "We have no test on bands as narrow as its holes', whose masses depend strongly on the functional, and whose real carriers often hop as small polarons."}}, "run_times": {"this_property": ["r²SCAN+rVV10 single point with band energies, 5 runs (14 atoms, 48 k-points): from 10 s (bands at 257 k-points) to 39 s (bands at 320 k-points) on 16 vCPUs (Intel Xeon), summing to 98 s.", "r²SCAN+rVV10 single point with band energies (14 atoms, 48 k-points, bands at 2 k-points): 10 s on 4 vCPUs (Intel Xeon).", "BoltzTraP2, band interpolation and Boltzmann transport (14 atoms, 8 bands, 579 irreducible k-points): 7 s on 4 vCPUs (Intel Xeon).", "Together these used 27 vCPU-minutes."]}}